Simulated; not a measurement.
{"formula": "Sr2ZnIn7", "space_group": "P-4m2", "property": "Bader charges", "method": {"name": "r²SCAN, with Bader's analysis of the density", "program": "our DFT code", "known_error": "In our tests on over 100 crystals, our DFT code's and VASP's mean charges of an element differed by 0.01 e in the median, and by about 0.3 e at most, in perchlorates, where our DFT code's match a calculation with all the electrons."}, "notes": ["Sites are numbered by element in the order of the structure's list, and are given only where an element's atoms differ by 0.05 e or more.", "A Bader charge is not an oxidation state: in a salt it's usually smaller, and in an alloy it also counts how the atoms share the space.", "Our own script averages the atoms' charges, and gives any maximum of the density on a bond between two like atoms of a non-metal or metalloid to those atoms.", "Electrons between the atoms, as in an electride, count as an atom's unless the density has a maximum there."], "values": {"mean_charges_e": {"Sr": 1.41, "Zn": -0.23, "In": -0.37}, "charges_of_unlike_sites_e": {"In1": -0.21, "In2": -0.2, "In3": -0.19, "In4": -0.49, "In5": -0.51}, "mean_basin_volumes_Å3": {"Sr": 22.3, "Zn": 22.9, "In": 30.0}}, "structure": {"cell": {"a": 4.771, "c": 12.188}, "sites": [["Sr", "2g", 0, 0.5, 0.2399], ["Zn", "1a", 0, 0, 0], ["In", "1b", 0.5, 0.5, 0], ["In", "1c", 0.5, 0.5, 0.5], ["In", "1d", 0, 0, 0.5], ["In", "2g", 0, 0.5, 0.6421], ["In", "2g", 0, 0.5, 0.871]], "relaxed_in": "r²SCAN", "starting_structure": "a calculated one from the Alexandria database"}, "ground_state": {"method": "r²SCAN", "program": "our DFT code", "energy_above_hull_meV_per_atom": 26, "magnetic_order": "none"}, "run_times": {"this_property": ["Our DFT code, r²SCAN single point with Bader charges (10 atoms, 324 k-points): 46 s on 4 vCPUs (AMD EPYC)."]}}